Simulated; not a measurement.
{"formula": "Na2NpPuN4", "space_group": "P2/m", "property": "refractive index and optical absorption", "method": {"name": "r²SCAN by independent particles, moved to HSE06's gap, without excitons, local fields, phonons or spin–orbit coupling", "program": "dft", "known_error": "In our test on PbTe, whose gap spin–orbit coupling nearly closes, this method falsely made it a solar cell of 28% efficiency."}, "notes": ["Spin–orbit coupling, which is left out, splits a partly filled f shell, and may change the gap and this spectrum markedly.", "The onsets share the error of HSE06's gap. We have no test on such magnets, and in our tests on four magnetic dioxides of actinides HSE06 missed the measured gap by 0.3 eV on average.", "Coordinates of k are in the reciprocal axes of the conventional cell.", "The remaining notes are on the crystal's structure and ground state.", "A partly filled 5f shell has several states in r²SCAN, and a calculation can end in one that is up to 0.1 eV per atom above the lowest, with another gap and another ranking of the magnetic orders.", "The ground state's moments on neptunium and plutonium are the spins alone, without the orbital moments that spin–orbit coupling brings. The real moments on neptunium and plutonium, and their order, may be quite different, or they may vanish.", "r²SCAN puts the filled 5f levels of neptunium and plutonium too high and the empty ones too low, so the real gap may be much wider than r²SCAN's.", "The ground state's two gaps alone don't show whether spin–orbit coupling has inverted the bands.", "With spin–orbit coupling a gap in r²SCAN is usually too narrow, unless the bands are inverted, so it needn't be nearer the real one than the gap without.", "r²SCAN can choose the wrong magnetic order, or give one to a crystal that really has none."], "caution": "Some of these results are doubtful; see the notes after them.", "structure": {"cell": {"a": 5.941, "b": 3.504, "c": 6.008, "beta": 109.49}, "sites": [["Na", "1a", 0, 0, 0], ["Na", "1f", 0, 0.5, 0.5], ["Np", "1e", 0.5, 0.5, 0], ["Pu", "1g", 0.5, 0, 0.5], ["N", "2m", 0.3131, 0, 0.7834], ["N", "2n", 0.3184, 0.5, 0.251]], "relaxed_in": "r²SCAN", "starting_structure": "a calculated one from the Alexandria database"}, "values": {"refractive_index_at_long_wavelengths": 2.98, "electronic_permittivity": 8.86, "refractive_index_at_589_nm": 3.21, "refractive_index_at_589_nm_by_polarisation": {"nearly perpendicular to the bc plane": 2.49, "at 3° from c": 3.49, "along b": 3.55}, "birefringence_at_long_wavelengths": 1.187, "birefringence_at_589_nm": 1.062, "abbe_number": null, "onset_of_direct_absorption_at_1_per_μm_eV": 1.4, "onset_above_band_gap_eV": 0.12, "onset_of_direct_absorption_at_10_per_μm_eV": 1.62, "direct_absorption_at_589_nm_per_μm": 13, "efficiency_of_an_ideal_solar_cell_0.5_μm_thick_by_direct_absorption_percent": 29.6}, "ground_state": {"method": "r²SCAN", "program": "dft", "energy_above_hull_meV_per_atom": 0, "magnetic_order": "ferromagnetic", "kind_of_order_is_decided_in_this_method": false}, "notes_on_the_results": {"notes": ["Spin–orbit coupling takes much of r²SCAN's gap, so this spectrum, which lacks it, may be far from the real one.", "Every transition is moved up by 0.89 eV, which makes the least direct gap 1.39 eV, as in HSE06. The band gap in HSE06 is 1.28 eV, and without phonons nothing is absorbed between the two.", "The transition across r²SCAN's least direct gap, at the zone-boundary point k = (0, 0.5, 0), is weak: its Kane energy 2|p|²/m is 0.34 eV, as a mean over polarisations. No transition at that point up to 3.0 eV higher has a mean Kane energy of 1 eV.", "Some polarisation reaches 1 per μm at 1.39 eV, and at 1.69 eV all of them do, a spread of 0.30 eV. The first polarisation lies along b and the last perpendicular to the bc plane, 90° apart.", "Up to 8 eV, the mean ε₂, smoothed by 0.1 eV, has peaks of 7.4 at 1.8 eV, 6.3 at 2.4 eV, 6.6 at 4.3 eV and 6.7 at 5.7 eV.", "Light of 589 nm lies above the direct gap, so the index there is the real part of a complex one, which we haven't tested and which can change fast with the wavelength. The mean index rises by 0.0430 from 656 to 486 nm, for an Abbe number of 51.6, which doesn't count, since the crystal absorbs at or near those wavelengths.", "Sunlight (AM1.5G) offers 36.3 mA/cm² above the band gap of 1.28 eV, of which a film 500 nm thick on a mirror, with no reflection at its front, absorbs 32.8 by direct transitions. With only the radiative loss of a perfect absorber with that gap, a film's efficiency would be 29.6%. That is as uncertain as the absorption near the edge.", "The shift exceeds the gap that it corrects, so the strength of the absorption near the edge is uncertain. Where that absorption is strong, the index is uncertain too, even at long wavelengths. In a magnet one shift for all transitions is crude, and those within an ion's own shell, which colour many such crystals, are missing. With Np and Pu, spin–orbit coupling could lower the edge by anything from almost nothing to about 1.2 eV, and no value from this spectrum is corrected for that. If p, d or f levels of Np and Pu form a band edge, spin–orbit coupling mixes them, which can brighten a weak or forbidden transition, though not one that parity forbids, and can shrink the spread between polarisations. r²SCAN misplaces the f levels of Np and Pu, so the transitions from or to them are unreliable.", "The remaining notes are on the crystal's structure and ground state.", "The magnetic order is undecided, since the lowest states are too close to rank with confidence."]}, "run_times": {"this_property": ["HSE06 single point with band energies, 2 runs (8 atoms, 54 k-points, bands at 9 k-points, spin-polarised): 9.2 to 9.8 min each on 16 vCPUs (AMD EPYC).", "PBEsol+U single point, 2 runs (8 atoms, 24 k-points, spin-polarised): 10 to 46 s each on 4 vCPUs (AMD EPYC).", "PBEsol+U search for the lowest filling of the orbitals (8 atoms, 24 k-points, spin-polarised, light settings): 60 s on 4 vCPUs (AMD EPYC).", "r²SCAN single point with independent-particle optics, 2 runs (8 atoms, 336 k-points, spin-polarised): 50 s (1 k-point for the optics, 36 empty bands) and 2.1 min (50 empty bands, k·p interpolation between the k-points) on 16 vCPUs (AMD EPYC).", "Together these used 6.0 vCPU-hours."]}}